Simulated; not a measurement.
{"formula": "Ba7Au4O", "space_group": "C2/m", "property": "Mössbauer parameters", "of": {"nucleus": "197Au"}, "method": {"name": "r²SCAN", "program": "dft", "known_error": "Those of linear gold(I) were 11 to 38% too small, and those of square-planar gold(III) up to 1.9 mm/s off, most of all where the measured one is near zero."}, "notes": ["Spin–orbit coupling is left out, which can move the gradients at and beside Au. In our tests it moved some heavy elements' by next to nothing, and Bi's in Bi₂Se₃ by over half.", "The line was fitted to shifts from −1.47 to +2.45 mm/s, so one outside that range may be further off."], "caution": "Some of these results are doubtful; see the notes after them.", "structure": {"cell": {"a": 17.4, "b": 5.479, "c": 12.129, "beta": 130.62}, "sites": [["Ba", "2a", 0, 0, 0], ["Ba", "4i", 0.1356, 0, 0.549], ["Ba", "4i", 0.2861, 0, 0.1483], ["Ba", "4i", 0.4357, 0, 0.7513], ["Au", "4i", 0.083, 0, 0.7896], ["Au", "4i", 0.2231, 0, 0.3602], ["O", "2b", 0, 0.5, 0]], "relaxed_in": "r²SCAN", "starting_structure": "a calculated one from the Alexandria database"}, "values": {"sites": {"Au1": {"isomer_shift_mm_per_s": null, "quadrupole_splitting_mm_per_s": -1.22, "Vzz_1e21_V_per_m2": -11.0, "asymmetry": 0.52, "Vzz_axis": "towards a neighbouring Ba"}, "Au2": {"isomer_shift_mm_per_s": null, "quadrupole_splitting_mm_per_s": -1.0, "Vzz_1e21_V_per_m2": -9.01, "asymmetry": 0.56, "Vzz_axis": "towards a neighbouring Ba"}}}, "ground_state": {"method": "r²SCAN", "program": "dft", "energy_above_hull_meV_per_atom": 90, "magnetic_order": "none"}, "notes_on_the_results": {"notes": ["The parameters are for atoms at rest. Velocities are for the γ ray of 77.3 keV. The splitting has the sign of eQVzz, for the ground level's tabulated quadrupole moment Q of +547 mb (Stone, IAEA, INDC(NDS)-0833, 2021). A site's number counts its element's sites in the structure's order.", "At Au1 the isomer shift comes out as +7.32 mm/s.", "At Au1, a coarser mesh of k-points changes the quadrupole splitting by 0.07 mm/s.", "At Au2 the isomer shift comes out as +7.44 mm/s.", "At Au2, a coarser mesh of k-points changes the quadrupole splitting by 0.05 mm/s.", "By Löwdin's projections in the DFT code, Au1's d orbitals hold 9.69 electrons, and dxy + dx²−y² − (dxz + dyz)/2 − dz² is −0.01, with z along the axis of Vzz; Au2's d orbitals hold 9.71 electrons, and dxy + dx²−y² − (dxz + dyz)/2 − dz² is 0.00, with z along the axis of Vzz. These counts move charge from anions to cations, so they compare only between sites with like neighbours, and to about 0.03 electron. A positive imbalance makes Vzz more positive, but uneven p orbitals, which aren't counted, often outweigh it.", "The isomer shift is against a source in Pt, from the density at the nucleus by a straight line that is fitted to the measured shifts of 12 sites. It misses those by nearly a fifth of their range, so the shift isn't given as a value."]}, "run_times": {"this_property": ["r²SCAN single point with electric field gradients (12 atoms, 480 k-points): 65 s on 16 vCPUs (Intel Xeon).", "r²SCAN single point with electric field gradients on a coarser k-mesh as a check (12 atoms, 225 k-points): 83 s on 4 vCPUs (Intel Xeon).", "r²SCAN single point (12 atoms, 225 k-points): 26 s on 16 vCPUs (AMD EPYC).", "Together these used 30 vCPU-minutes."]}}